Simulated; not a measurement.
{"formula": "CaP2O6", "space_group": "Cc", "property": "point defect", "of": {"defect": "Mg on Ca's site", "site": ["Ca", "4a", -0.0005, 0.432, 0.508]}, "method": {"name": "r²SCAN supercell at one k-point, searched from several starting structures in PBEsol, relaxed in VASP, given its energies by single points in our DFT code, corrected for its size, and set against HSE06's band edges", "program": "VASP 6.6.1 for the supercells' structures, with our DFT code for their energies, our DFT code for the band edges and the permittivity, and pydefect 0.10.1 for the correction", "known_error": "This sort of defect wasn't checked systematically, but donors' levels deeper than 0.1 eV were 0.4 eV from measured ones on average, and anion vacancies' 0.6 eV, and localised holes were up to 0.8 eV too deep; formation energies were 0.5 eV off for Schottky and Frenkel pairs, nearly all in halides, and a like calculation of neutral oxygen vacancies was 0.8 eV off. All those tests but the oxygen vacancies' had VASP's energies for the supercells, and not our DFT code's. The cells weren't relaxed again in our DFT code, which would usually change the energies only slightly. A capture's relaxation and emission peak are more sensitive to that."}, "notes": ["The remaining notes are on the crystal's structure and ground state.", "A real form can lie above another if it is made at high pressure or temperature. DFT can also misrank two forms, as r²SCAN puts rutile above anatase, and hcp Co above bcc.", "The gap in r²SCAN is typically 20 to 30% too narrow, by our tests."], "caution": "Some of these results are doubtful; see the notes after them.", "values": {"host_band_gap_eV": 7.69, "stable_charges": [1, 0, -2], "transition_levels": [{"charges": "+1/0", "above_valence_band_eV": 1.39, "below_conduction_band_eV": 6.31, "kind": "hole localised at the defect"}, {"charges": "0/-2", "above_valence_band_eV": 6.15, "below_conduction_band_eV": 1.54}], "formation_energy_with_fermi_level_at_valence_band_top_eV": {"+1": -0.51, "0": 0.87, "-2": 13.17}, "formation_energy_with_fermi_level_in_mid_gap_eV": 0.87, "growth_for_these_energies": {"favours_the_defect": "most", "chemical_potentials_from_elements_at_0_K_eV": {"Mg": -6.84, "Ca": -7.85}, "in_equilibrium_with": ["solid Ca₄P₆O₁₉ from the Materials Project", "solid Ca₂P₆O₁₇ from the Materials Project", "solid MgP₂O₆ from the Materials Project"]}, "unpaired_electrons": {"+1": 1, "0": 0, "-2": 0}, "capture_of_a_carrier": {"charge_before": 1, "captures": "electron", "zero_phonon_line_eV": 6.31, "relaxation_energy_eV": 1.75, "mean_phonon_energy_meV": 76, "huang_rhys_factor": null, "classical_barrier_to_nonradiative_capture_eV": 2.98, "emission_peak_if_radiative_eV": 4.56, "emission_width_at_300_K_eV": 0.91}}, "structure": {"cell": {"a": 13.694, "b": 20.015, "c": 6.757, "beta": 94.62}, "sites": [["Ca", "4a", 0, 0.0526, 0], ["Ca", "4a", -0.0005, 0.432, 0.508], ["Ca", "4a", 0.2429, 0.3096, 0.5157], ["Ca", "4a", 0.2569, 0.1919, 0.9923], ["P", "4a", 0.0733, 0.2939, 0.1738], ["P", "4a", 0.0854, 0.1681, 0.6642], ["P", "4a", 0.1696, 0.0703, 0.3736], ["P", "4a", 0.1854, 0.4452, 0.8353], ["P", "4a", 0.3173, 0.445, 0.1964], ["P", "4a", 0.3497, 0.0674, 0.6288], ["P", "4a", 0.4196, 0.1774, 0.3646], ["P", "4a", 0.4368, 0.3131, 0.8367], ["O", "4a", 0.0163, 0.2299, 0.2362], ["O", "4a", 0.0295, 0.3059, 0.951], ["O", "4a", 0.0558, 0.3516, 0.3047], ["O", "4a", 0.0768, 0.146, 0.873], ["O", "4a", 0.1029, 0.0159, 0.2922], ["O", "4a", 0.109, 0.4895, 0.9065], ["O", "4a", 0.1126, 0.1048, 0.5414], ["O", "4a", 0.1565, 0.2236, 0.6451], ["O", "4a", 0.1522, 0.3902, 0.6963], ["O", "4a", 0.1785, 0.2745, 0.1696], ["O", "4a", 0.2069, 0.1196, 0.2351], ["O", "4a", 0.2505, 0.4124, 0.0183], ["O", "4a", 0.2586, 0.0347, 0.502], ["O", "4a", 0.2658, 0.4856, 0.7288], ["O", "4a", 0.3183, 0.1124, 0.7867], ["O", "4a", 0.3172, 0.4007, 0.3732], ["O", "4a", 0.3396, 0.2787, 0.8297], ["O", "4a", 0.3515, 0.2301, 0.4209], ["O", "4a", 0.4037, 0.1073, 0.4674], ["O", "4a", 0.4174, 0.0121, 0.6981], ["O", "4a", 0.4175, 0.4629, 0.1406], ["O", "4a", 0.4217, 0.1623, 0.1483], ["O", "4a", 0.4393, 0.3802, 0.745], ["O", "4a", 0.4789, 0.3134, 0.0656]], "relaxed_in": "r²SCAN", "starting_structure": "a measured one from the Crystallography Open Database"}, "ground_state": {"method": "r²SCAN", "program": "our DFT code", "energy_above_hull_meV_per_atom": 18, "magnetic_order": "none"}, "notes_on_the_results": {"notes": ["Charges from +2 to −2 were calculated, in a supercell of 144 atoms whose images lie 13.5 Å apart. There, at one mean-value k-point, away from Γ, VASP relaxed 19 defect structures with PBEsol, and then, with r²SCAN, the best at each charge that the defect held. A relaxation stops, often at its first step in the second functional, once it is predicted to gain under 4 meV more in the first or 8 meV in the second, and that gain is counted. One that runs out of steps may have up to 50 meV left. The size correction (after Kumagai and Oba) uses a static permittivity of 5.8 to 13.6 by axis. Of three sites it is on the one that is lowest at a charge of 0, by 0.01 and 0.11 eV in PBEsol. Its other charges were started only there, and on another site its levels may differ. Of the four sites that Ca has, only three were calculated.", "Aligned by the mean electrostatic potential, HSE06's valence-band top lies 0.84 eV below r²SCAN's, and its conduction-band bottom 0.35 eV above r²SCAN's, whose gap is 6.50 eV with the supercell's settings. Unless it is said below, a deep level stays put while those edges move, so its depth changes by that edge's shift.", "The formation energies and levels are from single points in our DFT code with r²SCAN, at the same k-point, on the structures that VASP relaxed: the perfect cell's and the defect's at charges of 0, −1 and −2, and also as the trapped hole distorts it. The elements' energies are our DFT code's too, as the chemical potentials are. The structures, the spins, the orbitals that decide which states count and the relaxation that follows a capture are VASP's. So are r²SCAN's own gap and band edges above, and the energy by which the perfect crystal traps a carrier, which therefore compares only roughly with the energies here.", "At the level (+1/0) the hole is localised on a pair of O that were 2.53 Å apart. Its energy is taken from the orbital that it empties, in the distorted cell with that orbital filled, since r²SCAN would spread it out, and moves with the valence-band top from r²SCAN to HSE06. The level (0/−2) takes more than one electron at once (negative U), and there the charge −1 lies 1.33 eV higher.", "At a charge of 0, it has 6 O at 2.09 to 2.28 Å, where Ca had 6 O at 2.29 to 2.55 Å. At a charge of −2, it has 5 O at 2.06 to 2.54 Å and 1 P at 2.47 Å, where Ca had 6 O at 2.29 to 2.55 Å (of which 1 O is now 3.18 Å away), and lies 0.5 Å off the site, and one P atom has moved 0.9 Å towards the defect's site. At a charge of +1 the defect has the localised hole. It is shared by two O, which close from 2.53 to 2.31 Å and hold 50% and 44% of its orbital.", "These energies put the crystal 2 meV per atom above its competing phases of other formulas, which is within the functional's error, so it is taken as level with them, which narrows the chemical potentials' range or fixes them.", "At a charge of +1 the defect can capture an electron from the conduction-band bottom, which frees 6.31 eV. The atoms then move, by 6.6 amu^½ Å in mass-weighted distance, and give 1.75 eV to phonons, so the emission peaks at 4.56 eV. Of that relaxation, 0.40 eV is the correction for the cell's size, mostly for the ions' polarisation beyond it. The motion and its forces are only those within the cell. By the forces that set off that motion, the phonons' mean energy is 76 meV, and so the Huang–Rhys factor is 23. That makes the band 0.86 eV wide at half its height in the cold, and 0.91 eV at 300 K. The two states' parabolas cross 3.0 eV up, which is the classical barrier to capture without light. Any error in HSE06's gap passes into these energies. Stiff modes rule the phonons' mean energy, and far softer ones the atoms' motion, so that Huang–Rhys factor can't be trusted. The electron is taken from its band's edge, though by this method it first traps itself in this crystal, by 1.93 eV, which would lower the zero-phonon line by as much. In our tests in GaN, this method's emission peaks were 0.15 to 0.9 eV too low.", "By this method a hole also traps itself in the perfect crystal, by 1.01 eV, so no more than the rest of its depth binds it to the defect.", "With the Fermi level at the valence-band top, the formation energy is 8.35 eV at a charge of −1. By these runs that charge is never stable.", "O₂ is taken as no richer than at 1000 K and 1 bar, and all else is at 0 K. With the Fermi level less than 0.51 eV above the valence-band top, or less than 1.11 eV below the conduction-band bottom, its energy is below zero, so it would form until it had pushed the Fermi level back.", "By this method, the last electron at a charge of −2 is bound hardly more deeply, if at all, than one that traps itself in the perfect crystal, which gains 1.93 eV with its self-interaction avoided. So it may belong or pass to the host, and that charge may not be stable. An electron that might trap itself beside it wasn't sought. This Mg has its usual valence at a charge of 0, so at −2 the last electrons may be trapped on the host's atoms beside it. Only the nearest neighbours are listed, so longer bonds may be left out. HSE06 often makes so wide a gap too narrow, by a few tenths of an eV or, in the widest, by over 2 eV, so levels may lie further from one edge or both than is given, and one just inside the true gap may be missed. The edges' error also passes into the formation energies of charged states, and of those with a shallow or localised carrier.", "The remaining notes are on the crystal's structure and ground state.", "The crystal lies 18 meV per atom above another structure of this formula, a measured one (COD 4000621) in space group Cc too but with its atoms arranged differently."]}, "run_times": {"this_property": ["Our DFT code, r²SCAN single point (72 atoms, 12 k-points): 14 s on 16 vCPUs (AMD EPYC).", "Our DFT code, HSE06 single point with band energies (72 atoms, 6 k-points, bands at 1 k-point): 6.5 min on 32 vCPUs (AMD EPYC).", "Our DFT code, r²SCAN single point with band energies (72 atoms, 24 k-points, bands at 4 k-points): 42 s on 16 vCPUs (AMD EPYC).", "Our DFT code, r²SCAN DFPT Γ-point phonons, permittivity and Born charges with their ground state (72 atoms, 12 k-points, further k-points of its own for the field's response): 9.6 min on 16 vCPUs (AMD EPYC).", "pydefect, finite-size charge corrections, 24 runs: 2 to 4 s each on 4 vCPUs, summing to 70 s.", "Our DFT code, r²SCAN single point, 5 runs (144 atoms, 1 k-point): from 51 s to 2.3 min (spin-polarised, charged cell) on 4 vCPUs (Intel Xeon), summing to 6.5 min.", "Our DFT code, r²SCAN single point with band energies (72 atoms, 24 k-points, bands at 12 k-points): 2.7 min on 4 vCPUs (Intel Xeon).", "Its runs, timed or not, include those on the perfect crystal, and any on an element, but not those behind its hull of competing phases."]}}